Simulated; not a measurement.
{"formula": "Rb3Sc2Cl9", "space_group": "R-3c", "property": "surface energy and band edges", "of": {"face": "(0 1 -1 2)", "termination": "half a plane of Cl, with Rb at 1.10 Å beneath it as cut"}, "method": {"name": "r²SCAN+rVV10 on a slab, with HSE06 for the band edges that are marked so", "program": "dft", "known_error": "In our tests on ten faces, ionisation energies were on average 0.4 eV off in HSE06 and 0.8 in r²SCAN, and up to 1.1 and 1.7 too low (MgO), and seven faces' affinities 0.3 and 0.4 eV off on average, and up to 0.9 and 1.2; the surface energy is untested."}, "notes": ["The cut leaves half of one plane on each side, and a face that ends in a whole plane can have very different values.", "The cut breaks 17.7 Rb–Cl (3.49 to 3.62 Å) bonds per nm², for the two new faces together.", "The slab is bare and stoichiometric. A learned potential (PET-OMat) chose its cut and starting positions, from which r²SCAN+rVV10 relaxed it, with its middle held. A reconstruction may have been missed.", "The remaining notes are on the crystal's structure and ground state.", "The gap of a halide in r²SCAN+rVV10 is typically 25 to 35% too narrow, by our tests."], "structure": {"cell": {"a": 12.278, "c": 17.531}, "sites": [["Rb", "18e", 0.3388, 0, 0.25], ["Sc", "12c", 0, 0, 0.1509], ["Cl", "18e", 0.8431, 0, 0.25], ["Cl", "36f", 0.005, 0.1746, 0.4131]], "relaxed_in": "r²SCAN+rVV10", "starting_structure": "a calculated one from the Materials Cloud three-dimensional crystals database, as copied in the data set Massive Atomic Diversity", "slab": {"atoms": 84, "thickness_A": 20.3, "surface_cell": {"a": 9.19, "b": 12.28, "gamma": 90.0}}}, "values": {"surface_energy_J_per_m2": 0.18, "ionisation_energy_eV": 7.63, "electron_affinity_eV": 3.4, "ionisation_energy_hse06_eV": 8.22, "electron_affinity_hse06_eV": 2.91, "gap_at_face_eV": 4.23, "tensile_surface_stress_averaged_over_directions_N_per_m": 0.3, "outer_atoms_move_out_from_slab_middle_A": {"Cl": -0.04}}, "ground_state": {"method": "r²SCAN+rVV10", "program": "dft", "energy_above_hull_meV_per_atom": 0, "magnetic_order": "none"}, "run_times": {"this_property": ["The learned potential PET-OMat, first guess at the structure, which DFT may not use (28 atoms): 10 s on 4 vCPUs (AMD EPYC).", "The learned potential PET-OMat, screening and relaxations of candidate slabs, 3 runs (at most 128 atoms): from 93 s (1 face) to 8.8 min (13 faces) on 16 vCPUs (Intel Xeon), summing to 12 min.", "r²SCAN+rVV10 relaxation in a fixed cell, 6 runs (4 k-points, cell with vacuum): from 31 s (56 atoms, 5 steps) to 51 s (84 atoms, 4 steps) on 16 vCPUs, summing to 4.3 min.", "r²SCAN+rVV10 single point, 9 runs (cell with vacuum): from 15 s (56 atoms, 2 k-points) to 50 s (84 atoms, 9 k-points) on 16 vCPUs (AMD EPYC), summing to 4.1 min.", "r²SCAN+rVV10 single point, 3 runs (28 atoms): from 14 s (3×3×3 k-mesh) to 32 s (24 k-points) on 4 vCPUs (AMD EPYC), summing to 78 s.", "r²SCAN+rVV10 single point with band energies, 4 runs: from 7 s (28 atoms, 3×3×3 k-mesh, bands at 1 k-point) to 1.9 min (84 atoms, 6 k-points, bands at 14 k-points, cell with vacuum) on 16 vCPUs (AMD EPYC), summing to 5.0 min.", "r²SCAN+rVV10 single point with band energies (28 atoms, 2×2×2 k-mesh, bands at 1 k-point): 15 s on 4 vCPUs (AMD EPYC).", "HSE06 single point with band energies (28 atoms, 2×2×2 k-mesh, bands at 2 k-points): 34 s on 16 vCPUs (AMD EPYC).", "HSE06 single point, 3 runs (56 atoms, cell with vacuum): from 71 s (2 k-points) to 2.2 min (4 k-points) on 16 vCPUs (AMD EPYC), summing to 4.6 min.", "Together these used 8.3 vCPU-hours.", "These runs were for 3 cuts of its faces together."]}}